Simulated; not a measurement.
{"subject": "Diffusion of one Ga adatom on bare InP(110)", "series": ["Adatoms on bare InP(110), in which the adatom changes", "Ga adatoms on bare faces of compounds and semiconductors, in which the substrate changes"], "substrate": "The cell has In₃₀P₃₀ and one adatom, in 12.49 × 11.77 Å at 90°, and is 24.3 Å high. The slab was cut from the bulk crystal, with 5 atomic layers and a bare, relaxed back. The lowest 2 are held. Its lattice constants are r²SCAN+rVV10's. The clean slab was relaxed in each semilocal method, also from one random shake, which found nothing lower by over 0.02 eV.", "method": {"r²SCAN+rVV10": "Plane-wave PAW in the DFT code, with a cutoff of 450 eV (the middle of a smooth one), 2 × 2 k-points shifted off Γ, Gaussian smearing of 0.01 eV extrapolated to zero, and a dipole correction. Spin is collinear, with a free moment. Each site and saddle is converged to 0.03 eV/Å on DFT's own forces, and each saddle's DFT curvature along its path is negative or nearly zero, unless a doubt says otherwise. Forces had an SCF tolerance of 1e-6 eV an atom, which is looser than the default. Each energy had the default, and the program's search for lower electronic states.", "rev-vdW-DF2": "Converged in the same way in the same cell, with a cutoff of 420 eV. r²SCAN+rVV10's points didn't give its barriers, so it had a search of its own, from those paths.", "PBEsol": "Converged in the same way in the same cell, with a cutoff of 420 eV. r²SCAN+rVV10's points didn't give its barriers, so it had a search of its own, from those paths.", "HSE06+D3(BJ)": "Single points on r²SCAN+rVV10's structures, at 420 eV, with the search for lower electronic states. D3 has its published weights, under which its coefficients can jump along a path, so the barriers are HSE06's without it. Only each route's highest saddle was repeated.", "search": "The learned potential PET-MAD-S v1.6.0, corrected to this case's 87 r²SCAN+rVV10 points, proposed the structures. From 17 unlike places it found 3 sites and traced 4 paths between sites. Exchange with the surface's atoms isn't covered. Every energy here is DFT's, but which sites a saddle joins, and the stability of each point in other directions, rest on that corrected potential. One more round let routes stop at minima beneath the surface that lie above the lowest site, and gave no clearly lower route on the corrected potential.", "left_out": "The energies have no zero-point or thermal part, and no spin–orbit coupling. The cell is neutral, and the surface has no defects but those named."}, "known_errors": ["Against 87 measured barriers on flat faces, mostly of metals, r²SCAN+rVV10's median error is 26% (0.08 eV), more often too high than too low, which misses our mark of 20%. Between cases that share an adatom or a substrate and differ by over 0.1 eV, it has the right order in 169 of 186 pairs, with a mean error of 47% of the mean difference. The measurements have errors too, and those of different laboratories sometimes differ severalfold. Only 9 of them aren't on metals (Ge(001), Si(001), TiO2(110), graphene), and there the median error is 31% (0.09 eV), or 26% in PBEsol.", "Against 26 measured adsorption energies of metal atoms, nearly all on metals, r²SCAN+rVV10's median error is 26% (0.53 eV; always guessing the measured median gives 15%), and it binds too strongly in 21. That misses our mark of 10%.", "A harder search from other starts, begun on another potential, was made for 19 random cases of this sort (4 slower ones, on the less symmetric faces above all, had not ended, and may do worse). It changed 1 of 18 barriers by over 0.03 eV (+0.12 eV), and 3 more had a value in only one of the searches. Rearranged structures are only met by chance, and it met one over 0.1 eV below the usual search's lowest in 4 of those cases. In one its lowest site was 0.1 eV (3%) lower.", "Thicker or wider slabs of this sort weren't tried with an adatom."], "meanings": "An adsorption energy is from the clean slab and the free atom, and is negative where the atom binds. A barrier for hopping is the highest saddle on the lowest route that was found from the adatom's lowest site to a copy of it, less that site's energy. A structure counts as rearranged, and not as a site, if an atom of the slab has left its place, or if the adatom lies over 2 Å below where it would touch the slab from above (by covalent radii).", "energies_eV": {"barrier for hopping, in the easiest direction": {"r²SCAN+rVV10": 0.169, "rev-vdW-DF2": 0.164, "PBEsol": 0.332, "HSE06": 0.122}, "barrier for hopping, in any other direction": {"r²SCAN+rVV10": 0.424, "rev-vdW-DF2": 0.42, "PBEsol": 0.564, "HSE06": 0.324}, "adsorption energy": {"r²SCAN+rVV10": -2.081, "rev-vdW-DF2": -1.985, "PBEsol": -2.262, "HSE06+D3(BJ)": -2.04}}, "agreement_between_methods": ["The barrier for hopping spans 0.210 eV among these 4 methods, or 107% of their mean size.", "The adsorption energy spans 0.277 eV among these 4 methods, or 13% of their mean size.", "They agree on the sign of each energy that more than one of them gives."], "rates_per_second": {"about": "At 25, 100, 250 and 400 °C, for crossing one copy of that saddle from the site that its barrier counts from, by transition-state theory with no tunnelling or recrossing. Every method takes r²SCAN+rVV10's prefactors, which treat the adatom alone, on a held slab, as a quantum harmonic oscillator. The prefactors haven't been checked against measurements, and an error of 0.1 eV in a barrier changes a rate 49-fold at 25 °C and 5.6-fold at 400 °C.", "hopping, in the easiest direction": {"prefactor": "1.9e12, 1.9e12, 1.9e12, 1.9e12 (from vibrations of 1.8, 2.4 and 3.4 THz at the site, and 2.3 and 3.2 THz across the saddle)", "note": "The barrier is under 3 kT from 250 °C in HSE06, and from 400 °C in r²SCAN+rVV10 and rev-vdW-DF2. The motion is then no longer by separate hops, and the rate is only a scale.", "r²SCAN+rVV10": "2.7e9, 1.0e10, 4.5e10, 1.0e11", "rev-vdW-DF2": "3.2e9, 1.2e10, 5.0e10, 1.1e11", "PBEsol": "4.7e6, 6.3e7, 1.2e9, 6.3e9", "HSE06": "1.7e10, 4.3e10, 1.3e11, 2.3e11", "fastest_over_slowest": "3.5e3, 6.9e2, 1.1e2, 37"}, "hopping, in any other direction": {"prefactor": "1.8e12, 1.8e12, 1.8e12, 1.8e12 (from vibrations of 1.8, 2.4 and 3.4 THz at the site, and 1.9 and 4.0 THz across the saddle)", "r²SCAN+rVV10": "1.2e5, 3.4e6, 1.5e8, 1.2e9", "rev-vdW-DF2": "1.5e5, 3.9e6, 1.6e8, 1.3e9", "PBEsol": "5.4e2, 4.4e4, 6.7e6, 1.1e8", "HSE06": "6.1e6, 7.7e7, 1.4e9, 6.9e9", "fastest_over_slowest": "1.1e4, 1.7e3, 2.1e2, 63"}}, "routes_in_r²SCAN+rVV10": {"barrier for hopping, in the easiest direction": "The route runs along the [1-10] chains. On the corrected potential the route has 2 moves, of 2.2 and 2.2 Å, and advances by (4.2, 0.0) Å.", "barrier for hopping, in any other direction": "The route runs across the [1-10] chains. On the corrected potential the route has 3 moves, of 2.2, 1.8 and 4.2 Å, and advances by (0.0, -5.9) Å."}, "sites_and_saddles_in_r²SCAN+rVV10": {"lowest site": {"nearest_neighbours_A": "1 P at 2.57, 2 In at 3.06, 1 In at 3.34", "height_over_the_clean_slab's_outermost_atom_A": 0.71, "most_displaced_atom_of_the_slab": "In, by 0.33 Å", "adatom's_Bader_charge_e": 0.28, "adatom's_Hirshfeld_moment_muB": 0.29, "cell's_moment_muB": 1.0, "highest_filled_and_lowest_empty_level_at_the_sampled_k_points_from_the_vacuum_eV": {"r²SCAN+rVV10": [-4.79, -4.09], "HSE06+D3(BJ)": [-4.79, -3.88]}, "atoms_around_the_adatom_A": "Ga 0.00 0.00 0.00; P 0.00 -2.43 -0.86; In 2.01 2.02 -1.10; In -2.01 2.02 -1.10; In 0.00 -1.14 -3.14; P 0.00 3.51 -0.71; P 2.07 0.34 -3.04; P -2.07 0.34 -3.04"}, "saddle of the hop in the easiest direction": {"energy_over_the_lowest_site_eV": 0.169, "nearest_neighbours_A": "1 P at 2.61, 1 In at 2.97", "height_over_the_clean_slab's_outermost_atom_A": 1.29, "most_displaced_atom_of_the_slab": "In, by 0.53 Å", "adatom's_Bader_charge_e": 0.32, "adatom's_Hirshfeld_moment_muB": 0.4, "cell's_moment_muB": 1.0, "highest_filled_and_lowest_empty_level_at_the_sampled_k_points_from_the_vacuum_eV": {"r²SCAN+rVV10": [-4.51, -3.76], "HSE06+D3(BJ)": [-4.55, -3.56]}, "adatom's_rough_share_of_the_motion_along_the_path": 0.87, "atoms_around_the_adatom_A": "Ga 0.00 0.00 0.00; P -0.68 -2.07 -1.44; In 1.26 2.18 -1.57; In -0.71 -0.75 -3.68; P 1.35 0.71 -3.67; P -0.76 3.75 -1.25; In 1.45 -3.34 -1.99"}, "saddle of the hop in another direction": {"energy_over_the_lowest_site_eV": 0.424, "nearest_neighbours_A": "1 P at 2.52, 1 In at 2.87", "height_over_the_clean_slab's_outermost_atom_A": 2.08, "most_displaced_atom_of_the_slab": "In, by 0.51 Å", "adatom's_Bader_charge_e": 0.39, "adatom's_Hirshfeld_moment_muB": 0.24, "cell's_moment_muB": 1.0, "highest_filled_and_lowest_empty_level_at_the_sampled_k_points_from_the_vacuum_eV": {"r²SCAN+rVV10": [-4.46, -3.68], "HSE06+D3(BJ)": [-4.49, -3.46]}, "adatom's_rough_share_of_the_motion_along_the_path": 0.96, "atoms_around_the_adatom_A": "Ga 0.00 0.00 0.00; P -1.06 0.47 -2.24; In 1.11 -1.06 -2.42; P 3.06 0.57 -2.07; In -3.23 -0.70 -2.73; In -1.05 1.88 -4.37"}, "other site 1": {"energy_over_the_lowest_site_eV": 0.003, "nearest_neighbours_A": "2 P at 2.80, 1 In at 2.93, 1 In at 3.48", "height_over_the_clean_slab's_outermost_atom_A": 1.04, "most_displaced_atom_of_the_slab": "In, by 0.55 Å", "adatom's_Bader_charge_e": 0.37, "adatom's_Hirshfeld_moment_muB": 0.31, "cell's_moment_muB": 1.0, "highest_filled_and_lowest_empty_level_at_the_sampled_k_points_from_the_vacuum_eV": {"r²SCAN+rVV10": [-4.42, -3.79]}, "atoms_around_the_adatom_A": "Ga 0.00 0.00 0.00; P -1.99 -1.63 -1.10; P 1.99 -1.63 -1.10; In 0.00 2.63 -1.28; In 0.00 -3.00 -1.78; P 0.00 1.15 -3.40; In -2.05 -0.33 -3.37; In 2.05 -0.33 -3.37"}}, "in_the_other_searches": {"rev-vdW-DF2": {"lowest site": {"nearest_neighbours_A": "2 P at 2.81, 1 In at 2.98, 1 In at 3.53", "size_of_the_adatom's_moment_muB": 0.27}, "saddle of the easiest hop": {"nearest_neighbours_A": "1 P at 2.66, 1 In at 3.02", "size_of_the_adatom's_moment_muB": 0.35}}, "PBEsol": {"lowest site": {"nearest_neighbours_A": "2 P at 2.66, 1 In at 2.80, 1 P at 3.09, 1 In at 3.35", "size_of_the_adatom's_moment_muB": 0.15}, "saddle of the easiest hop": {"nearest_neighbours_A": "1 P at 2.59, 1 In at 2.94", "size_of_the_adatom's_moment_muB": 0.35}}}, "clean_surface": {"band_edges_on_a_Γ_centred_2x2_mesh_from_the_vacuum_eV": {"r²SCAN+rVV10": [-5.41, -4.07], "HSE06+D3(BJ)": [-5.6, -3.91]}, "the_same_at_the_k_points_of_the_adatom's_runs,_which_can_miss_the_edges": {"r²SCAN+rVV10": [-5.66, -3.79], "HSE06+D3(BJ)": [-5.86, -3.61]}}, "free_atom": {"moment_muB": {"r²SCAN+rVV10": 1.0, "rev-vdW-DF2": 1.0, "PBEsol": 1.0, "HSE06+D3(BJ)": 1.0}}, "run_times": ["r²SCAN+rVV10 relaxation of a clean slab (60 atoms): 77 s on 16 vCPUs (AMD EPYC).", "search for sites and paths on the learned potential PET-MAD-S v1.6.0 (61 atoms): 121 s on 8 vCPUs (AMD EPYC).", "r²SCAN+rVV10 single points that steer the search in the DFT code, 22 runs (61 atoms): 9 to 16 s each on one H100.", "search for sites and paths on the learned potential PET-MAD-S v1.6.0, corrected to the DFT points so far, 13 runs (61 atoms): 134 to 832 s each on 8 vCPUs (AMD EPYC, Intel Xeon).", "r²SCAN+rVV10 points that settle a minimum, and its search for lower states, in the DFT code, 3 runs (61 atoms): 44 to 60 s each on one H100.", "r²SCAN+rVV10 points that settle a saddle, and its search for lower states, in the DFT code, 4 runs (61 atoms): 51 to 111 s each on one H100.", "r²SCAN+rVV10 single point of a clean slab, with the search for lower states, in the DFT code (60 atoms): 274 s on 16 vCPUs (Intel Xeon).", "r²SCAN+rVV10 states of a free atom in the DFT code (1 atoms): 423 s on 8 vCPUs (Intel Xeon).", "r²SCAN+rVV10 single point of a clean slab, for its band edges, in the DFT code (60 atoms): 9 s on one H200.", "r²SCAN+rVV10 single points for the adatom's vibrations in the DFT code, 3 runs (61 atoms): 23 to 25 s each on one H100.", "rev-vdW-DF2 relaxation of a clean slab, 2 runs (60 atoms): 17 to 62 s each on 16 vCPUs (AMD EPYC).", "rev-vdW-DF2 single point of a clean slab, with the search for lower states, in the DFT code (60 atoms): 73 s on 16 vCPUs (AMD EPYC).", "rev-vdW-DF2 states of a free atom in the DFT code (1 atoms): 117 s on 8 vCPUs (AMD EPYC).", "rev-vdW-DF2 points that settle a minimum, and its search for lower states, in the DFT code, 5 runs (61 atoms): 28 to 52 s each on one H100.", "rev-vdW-DF2 points that settle a saddle, and its search for lower states, in the DFT code, 4 runs (61 atoms): 29 to 44 s each on one H100.", "rev-vdW-DF2 single points that steer the search in the DFT code, 7 runs (61 atoms): 11 to 14 s each on one H100.", "PBEsol relaxation of a clean slab, 2 runs (60 atoms): 11 to 44 s each on 16 vCPUs (AMD EPYC).", "PBEsol single point of a clean slab, with the search for lower states, in the DFT code (60 atoms): 38 s on 16 vCPUs (AMD EPYC).", "PBEsol states of a free atom in the DFT code (1 atoms): 41 s on 8 vCPUs (AMD EPYC).", "PBEsol points that settle a minimum, and its search for lower states, in the DFT code, 4 runs (61 atoms): 31 to 44 s each on one H100.", "PBEsol points that settle a saddle, and its search for lower states, in the DFT code, 4 runs (61 atoms): 29 to 45 s each on one H100.", "PBEsol single points that steer the search in the DFT code, 9 runs (61 atoms): 10 to 19 s each on one H100.", "HSE06+D3(BJ) single point of a clean slab, with the search for lower states, in the DFT code (60 atoms): 29 s on one H200.", "HSE06+D3(BJ) states of a free atom in the DFT code (1 atoms): 130 s on 8 vCPUs (Intel Xeon).", "HSE06+D3(BJ) single point of a clean slab, for its band edges, in the DFT code (60 atoms): 9 s on one H200.", "HSE06+D3(BJ) single points, with the search for lower states, in the DFT code (61 atoms): 103 s on one H100."]}